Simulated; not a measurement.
{"formula": "Li2Mn(CO3)(SO4)", "space_group": "P2_1/m", "property": "effective masses", "method": {"name": "r²SCAN+U without spin–orbit coupling or phonons, as the bare bands' conductivity masses, averaged over each edge's carriers at 300 K", "program": "The DFT code and BoltzTraP2 26.3.1"}, "notes": ["A carrier's mass is the harmonic mean over directions.", "The distance to the next band is the least at one k-point, among the states within 0.1 eV of the edge.", "The masses are averaged over magnetic domains.", "The moments are held in their order, which a real crystal may have lost at 300 K. Another order, even of nearly the same energy, can halve or double a heavy mass.", "Values are capped at 50 mₑ. A heavier mass is only rough, and the interpolation's noise can make it far too light.", "These masses can depend strongly on the U, and with the same U two codes differed by a quarter in one of our tests. Real carriers in such a crystal may hop as small polarons, which are left out.", "The remaining notes are on the crystal's structure and ground state.", "In our tests on oxides of divalent Mn or Ni, the gap in r²SCAN with a U was mostly too narrow, by up to 1.8 eV.", "r²SCAN+U can choose the wrong magnetic order, or give one to a crystal that really has none."], "caution": "Some of these results are doubtful; see the notes after them.", "structure": {"cell": {"a": 4.83, "b": 6.406, "c": 9.199, "beta": 97.63}, "sites": [["Li", "4f", 0.2135, 0.0158, 0.3351], ["Mn", "2e", 0.7465, 0.25, 0.1355], ["C", "2e", 0.7258, 0.25, 0.4256], ["S", "2e", 0.2317, 0.25, 0.8977], ["O", "2e", 0.1462, 0.25, 0.0454], ["O", "2e", 0.5146, 0.25, 0.3203], ["O", "2e", 0.5423, 0.25, 0.9159], ["O", "2e", 0.6851, 0.25, 0.5592], ["O", "2e", 0.9724, 0.25, 0.3868], ["O", "4f", 0.1247, 0.0643, 0.813]], "relaxed_in": "r²SCAN+U (U = 1.7 eV on Mn)", "starting_structure": "a calculated one from the Materials Project"}, "values": {"electron_mass_mₑ": 0.76, "electron_masses_by_direction_mₑ": {"along b": 0.7, "at 2° from a": 0.75, "at 2° from the normal to the ab plane": 0.84}, "electron_density_of_states_mass_mₑ": 0.73, "effective_density_of_conduction_states_at_300_K_per_cm3": 1.6e+19, "distance_to_the_next_conduction_band_of_its_spin_eV": 0.31, "hole_mass_mₑ": 43, "hole_masses_by_direction_mₑ": {"at 5° from c": 18, "at 5° from the normal to the bc plane": "over 50", "along b": "over 50"}, "hole_density_of_states_mass_mₑ": 17, "effective_density_of_valence_states_at_300_K_per_cm3": 1.8e+21, "distance_to_the_next_valence_band_of_its_spin_eV": 0.0}, "ground_state": {"method": "r²SCAN+U", "program": "dft", "energy_above_hull_meV_per_atom": 79, "magnetic_order": "antiferromagnetic"}, "notes_on_the_results": {"notes": ["Holes: 17.9 mₑ at 5° from c, 130 at 5° from the normal to the bc plane and 150 along b, with a harmonic mean of 42.6. Their density-of-states mass, with all bands and valleys, is 17.4 mₑ. At the edge's own wavevector, the next band of its spin lies 0.05 eV lower. Among the states within 0.1 eV of the edge, that vertical distance falls to zero.", "The magnetic cell is twice as large as the crystal's primitive cell. That folds the bands, so the next band can be the same one, brought from another wavevector."], "on_the_method": {"known_error": "We have no test on magnets or on bands as narrow as its holes', whose masses depend strongly on the functional and the U, and whose real carriers often hop as small polarons."}}, "run_times": {"this_property": ["r²SCAN+U single point with band energies, 6 runs (48 atoms, 72 k-points, spin-polarised): from 44 s (bands at 1 k-point) to 4.0 min (bands at 320 k-points) on 16 vCPUs, summing to 12 min.", "BoltzTraP2, band interpolation and Boltzmann transport (48 atoms, 18 bands, 320 irreducible k-points): 12 s on 4 vCPUs (AMD EPYC).", "Together these used 3.2 vCPU-hours."]}}